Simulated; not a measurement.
{"formula": "CuRhO2", "space_group": "R-3m", "property": "point defect", "of": {"defect": "Cu vacancy"}, "method": {"name": "r²SCAN supercell at one k-point, searched from several starting structures in PBEsol, corrected for its size, and set against HSE06's band edges", "program": "VASP 6.6.1, with our DFT code for the band edges and the permittivity, and pydefect 0.10.1 for the correction"}, "notes": ["Charges from +1 to −1 were calculated, in a supercell of 72 atoms whose images lie 9.6 Å apart. There, at one mean-value k-point, away from Γ, VASP relaxed nine defect structures with PBEsol, and then, with r²SCAN, the best at each charge that the defect held. A relaxation stops, often at its first step in the second functional, once it is predicted to gain under 4 meV more in the first or 8 meV in the second, and that gain is counted. One that runs out of steps may have up to 50 meV left. The size correction (after Kumagai and Oba) uses a static permittivity of 9.2 to 12.3 by axis.", "This method has missed carriers that trap themselves on low-spin Co in its oxides, so it may miss one on Rh here, and a level near a band edge may in truth be deeper.", "Each charge's spin was chosen at a k-point that splits degenerate levels, and in PBEsol unless another came close there, so a higher one may be the true one.", "The remaining notes are on the crystal's structure and ground state.", "r²SCAN puts Cu's and Ag's filled d levels too high, so such a compound's gap is typically 0.8 to 1.5 eV too narrow, and can close."], "caution": "Some of these results are doubtful; see the notes after them.", "values": {"host_band_gap_eV": 2.25, "stable_charges": [-1], "further_charges_may_be_stable": true, "transition_levels": [], "formation_energy_with_fermi_level_at_valence_band_top_eV": {"-1": 1.71}, "formation_energy_with_fermi_level_in_mid_gap_eV": 0.59, "growth_for_these_energies": {"favours_the_defect": "most", "chemical_potentials_from_elements_at_0_K_eV": {"Cu": -0.31}, "in_equilibrium_with": ["solid CuRh₂O₄ (structure by analogy)"]}, "opposite_growth": {"chemical_potentials_from_elements_at_0_K_eV": {"Cu": 0.0}, "in_equilibrium_with": ["elemental Cu"], "adds_to_formation_energy_eV": 0.31}}, "structure": {"cell": {"a": 3.085, "c": 17.024}, "sites": [["Cu", "3a", 0, 0, 0], ["Rh", "3b", 0, 0, 0.5], ["O", "6c", 0, 0, 0.1072]], "relaxed_in": "r²SCAN", "starting_structure": "a measured one from the Crystallography Open Database"}, "ground_state": {"method": "r²SCAN", "program": "our DFT code", "energy_above_hull_meV_per_atom": 0, "magnetic_order": "none"}, "notes_on_the_results": {"notes": ["Aligned by the mean electrostatic potential, HSE06's valence-band top lies 0.80 eV below r²SCAN's, and its conduction-band bottom 0.47 eV above r²SCAN's, whose gap is 0.98 eV with the supercell's settings. Unless it is said below, a deep level stays put while those edges move, so its depth changes by that edge's shift.", "At a charge of +1 the hole has a wide orbital made of the band's own states, so that hole's energy is counted from the valence-band top, and moves with it from r²SCAN to HSE06. It isn't clear whether one of its orbitals shifts with a band edge from r²SCAN to HSE06, which leaves its donor level (between 1.94 and 2.25 eV below the conduction-band bottom) and its acceptor level (between 0.03 and 0.84 eV above the valence-band top) unsettled.", "At a charge of −1, its 2 nearest O (at first 1.83 Å away) move by under 0.05 Å on average. At a charge of +1, with two unpaired electrons and 67% of the atoms' spin on two O and six Rh, its 2 nearest O (at first 1.83 Å away) move about 0.1 Å outwards.", "These further numbers aren't settled. At a charge of 0 the search for a trapped hole found one that is bound by 0.32 eV, but only 20% of it lies on its leading atom. The distortion that traps the hole costs 0.20 eV, so that its light would peak at 1.74 eV.", "The energy at a charge of +1 turns on whether one of its orbitals shifts with a band edge from r²SCAN to HSE06, so neither that nor its levels are settled. Whether a charge more positive than −1 is stable isn't known, since that turns on an energy that this method can't give.", "These numbers aren't settled, and are only for information. With the Fermi level at the valence-band top, the formation energy came out at 1.09 eV at a charge of +1 and 1.68 eV at 0. Counted from the valence-band top, the runs put the level (+1/−1) at 0.31 eV.", "O₂ is taken as no richer than at 1000 K and 1 bar, and all else is at 0 K. With the Fermi level less than 0.54 eV below the conduction-band bottom its energy is below zero, so it would form until it had pushed the Fermi level back."], "on_the_method": {"known_error": "This sort of defect wasn't checked systematically, but donors' levels deeper than 0.1 eV were 0.4 eV from measured ones on average, and anion vacancies' 0.6 eV; formation energies were 0.5 eV off for Schottky and Frenkel pairs, nearly all in halides, and a like calculation of neutral oxygen vacancies was 0.8 eV off."}}, "run_times": {"this_property": ["Our DFT code, r²SCAN single point (4 atoms, 256 k-points): 4 s on 4 vCPUs (AMD EPYC).", "Our DFT code, HSE06 single point with band energies (4 atoms, 432 k-points, bands at 4 k-points): 44 s on 16 vCPUs (AMD EPYC).", "Our DFT code, r²SCAN single point with band energies (4 atoms, 400 k-points, bands at 4 k-points): 6 s on 4 vCPUs (AMD EPYC).", "Our DFT code, r²SCAN DFPT Γ-point phonons, permittivity and Born charges with their ground state (4 atoms, 500 k-points, further k-points of its own for the field's response): 29 s on 4 vCPUs (Intel Xeon Platinum 8488C).", "pydefect, finite-size charge corrections, 13 runs: 2 to 3 s each on 4 vCPUs (AMD EPYC), summing to 29 s.", "Its runs, timed or not, include those on the perfect crystal, and any on an element, but not those behind its hull of competing phases."]}}